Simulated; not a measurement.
{"formula": "LaNiIrSnP", "space_group": "P4/nmm", "property": "Mössbauer parameters", "of": {"nucleus": "119Sn"}, "method": {"name": "r²SCAN", "program": "dft", "known_error": "In our tests its isomer shifts missed 27 measured ones by 0.12 mm/s on average, and its splittings were typically a quarter off, and too large for tin(II)."}, "notes": ["The parameters are for atoms at rest. Velocities are for the γ ray of 23.87 keV. The splitting has the sign of eQVzz, for the excited level's tabulated quadrupole moment Q of −132 mb (Stone, IAEA, INDC(NDS)-0833, 2021).", "The isomer shift is against CaSnO₃ or SnO₂, from the density at the nucleus by a straight line that is fitted to the measured shifts of 27 sites. How well it ranks similar crystals hasn't been tested.", "Spin–orbit coupling is left out, which can move the gradients at and beside Ir and Sn. In our tests it moved some heavy elements' by next to nothing, and Bi's in Bi₂Se₃ by over half."], "structure": {"origin_choice": 2, "cell": {"a": 4.344, "c": 9.898}, "sites": [["La", "2c", 0.25, 0.25, 0.2735], ["Ni", "2c", 0.25, 0.25, 0.5838], ["Ir", "2a", 0.75, 0.25, 0], ["Sn", "2c", 0.25, 0.25, 0.8503], ["P", "2b", 0.75, 0.25, 0.5]], "relaxed_in": "r²SCAN", "starting_structure": "a calculated one from the Open Quantum Materials Database"}, "values": {"sites": {"Sn": {"isomer_shift_mm_per_s": 1.59, "quadrupole_splitting_mm_per_s": 0.18, "Vzz_1e21_V_per_m2": -2.13, "asymmetry": 0, "Vzz_axis": "along c (towards a neighbouring Ni)"}}}, "ground_state": {"method": "r²SCAN", "program": "dft", "energy_above_hull_meV_per_atom": 80, "magnetic_order": "none"}, "notes_on_the_results": {"notes": ["By Löwdin's projections, Sn's valence shell holds 1.35 s and 2.92 p electrons, of which the p orbital along the axis of Vzz holds 1.01 electrons, and the two across it 0.96 each on average. These counts move charge from anions to cations, so they compare only between sites with like neighbours, and to about 0.03 electron. In our tests an imbalance of under 0.2 electron followed the gradient poorly. In a few test crystals an s electron was worth about +3.6 mm/s of shift, and a p electron −0.4."]}, "run_times": {"this_property": ["r²SCAN single point with electric field gradients (10 atoms, 2,250 k-points): 42 s on 16 vCPUs (Intel Xeon).", "r²SCAN single point with electric field gradients (10 atoms, 968 k-points): 38 s on 4 vCPUs (Intel Xeon).", "r²SCAN single point (10 atoms, 486 k-points): 32 s on 4 vCPUs (Intel Xeon).", "Together these used 16 vCPU-minutes."]}}